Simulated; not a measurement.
{"formula": "NiO2", "space_group": "P6_3mc", "property": "Pockels effect", "method": {"name": "r²SCAN perturbation theory for χ⁽²⁾ and the Raman tensors, r²SCAN+U (U = 2.4 eV on Ni) for the Born charges, and r²SCAN+U+rVV10 (U = 2.4 eV on Ni) finite displacements for the vibrations at Γ, in a clamped cell at 0 K and at low optical frequency", "program": "The DFT code, with our own scripts for combining those by Veithen, Gonze and Ghosez's formula", "known_error": "In our tests on three crystals whose gaps in r²SCAN are under 1.5 eV, CdSe's r was 0.9 times the measured one, GaAs's 1.4 times, and CuCl's had the wrong sign."}, "notes": ["r is in Voigt's notation, with x along a and z along c. Symmetry gives the entries that aren't listed, and all change sign in the inverted crystal.", "Each largest value is over all polarisations of the light and directions of the field. The field's sense, which isn't given, is the one that makes r positive, and its parts' signs follow that.", "A field E changes the refractive index n by −n³rE/2.", "The remaining notes are on the crystal's structure and ground state.", "In a compound of low-spin Fe, Co or Ni without moments, the gap in r²SCAN+U+rVV10 can be too wide as well as too narrow."], "structure": {"cell": {"a": 2.77, "c": 8.703}, "sites": [["Ni", "2b", "1/3", "2/3", 0], ["O", "2a", 0, 0, 0.1085], ["O", "2b", "1/3", "2/3", 0.3916]], "relaxed_in": "r²SCAN+U+rVV10 (U = 2.4 eV on Ni)", "starting_structure": "a calculated one from the Alexandria database"}, "values": {"largest_r_pm_per_V": 0.34, "largest_n3r_pm_per_V": 8.1, "largest_n3r_over_the_permittivity_along_the_field_pm_per_V": 1.42, "of_the_largest_r": {"light_polarised": "at θ = 41° from z, at any φ", "field": "at θ = 75° from z and at the light's φ plus 180°", "electrons_part_pm_per_V": 0.38, "ions_part_pm_per_V": -0.04, "clamped_permittivity_along_the_field": 16.0, "vibrations_that_give_most": [{"frequency_cm-1": 601, "part_pm_per_V": -0.11, "kinetic_energy": "65% on O and 35% on Ni"}, {"frequency_cm-1": 545, "part_pm_per_V": 0.08, "kinetic_energy": "100% on O"}]}, "of_the_largest_n3r": {"light_polarised": "at θ = 69° from z, at any φ", "field": "at θ = 72° from z and at the light's φ", "refractive_index": 3.235, "r_pm_per_V": 0.24, "electrons_part_pm_per_V": 0.26, "ions_part_pm_per_V": -0.02, "vibrations_that_give_most": [{"frequency_cm-1": 601, "part_pm_per_V": -0.08, "kinetic_energy": "65% on O and 35% on Ni"}, {"frequency_cm-1": 545, "part_pm_per_V": 0.05, "kinetic_energy": "100% on O"}]}, "of_the_largest_n3r_over_the_permittivity": {"light_polarised": "at θ = 90° from z, at any φ", "field": "along c", "refractive_index": 3.646, "r_pm_per_V": 0.12, "electrons_part_pm_per_V": 0.12, "ions_part_pm_per_V": 0.0, "clamped_permittivity_along_the_field": 4.21}, "r_pm_per_V": {"r51": 0.34, "r33": -0.24, "r13": 0.12}, "electrons_parts_pm_per_V": {"r51": 0.37, "r33": -0.26, "r13": 0.12}, "ions_parts_pm_per_V": {"r51": -0.04, "r33": 0.02, "r13": 0.0}, "refractive_indices_for_light_polarised": {"across c": 3.646, "along c": 2.091}}, "ground_state": {"method": "r²SCAN+U+rVV10", "program": "dft", "energy_above_hull_meV_per_atom": 155, "magnetic_order": "none"}, "notes_on_the_results": {"notes": ["The electrons' response keeps r²SCAN's own gap, which is about 1.4 eV on its k-mesh, though a mesh can miss the band edges. The cell is clamped, as above its acoustic resonances, so the part that a piezoelectric strain adds is left out.", "The third order and the refractive indices are calculated without the U, so their gap is usually narrower than the ground state's, and the electrons' response may be too large. With the U the electrons' mean linear susceptibility is 8.70, against 9.32 without it, which by Miller's rule would multiply χ⁽²⁾ by about 0.81. The clamped permittivity has the U, and so can be under n². Only with the U was the least direct gap checked to be wide enough for us to rely on the third order. The tests that give the known error had no crystal that needs a U."]}, "run_times": {"this_property": ["r²SCAN DFPT Raman tensors and χ⁽²⁾ with their ground state (6 atoms, 192 k-points, 484-point k-mesh for the density and further k-points of its own for the field's response): 30 s on 16 vCPUs (AMD EPYC).", "r²SCAN+U+rVV10 finite-difference Γ-point phonons with their ground state (6 atoms, 300 k-points): 10 s on 16 vCPUs (AMD EPYC).", "r²SCAN+U DFPT permittivity and Born charges with their ground state (6 atoms, 300 k-points, further k-points of its own for the field's response): 37 s on 4 vCPUs (AMD EPYC).", "Together these used 13 vCPU-minutes."]}}